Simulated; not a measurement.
{"material": "a (101) superlattice of rutile TiO₂ and GeO₂, with 2 and 1 planes of cations in turn, stress-free", "wanted": "its permittivity, soft modes and gap, as a capacitor's dielectric", "series": ["a (101) superlattice of rutile TiO₂ and another oxide, with 2 and 1 planes of cations in turn, stress-free: that oxide changes", "a (hkl) superlattice of rutile TiO₂ and GeO₂, with 2 and 1 planes of cations in turn, stress-free: the layers' plane changes", "a (101) superlattice of rutile TiO₂ and GeO₂, stress-free: the number of planes of each changes"], "method": "Plane-wave PAW DFT in VASP 6.6.1 (a patched build, r10), at 0 K and without spin, in a neutral periodic cell, Ti₈Ge₄O₂₄. It has a cutoff of 600 eV, mostly the GW potentials, a correction for Pulay stress, and 18 k-points, moved a quarter of a step off Γ. The learned potential PET-MAD searched for distortions from 34 shaken starts, and PBEsol relaxed its lowest minimum. Each functional relaxed the atoms and the lattice itself, and went on downhill wherever a vibration at Γ was unstable, alone or with a strain, whose stiffness was taken from the learned potential. So only distortions with this cell's period were tried. Force constants are by central differences: along all 105 directions in PBEsol, and along the soft and polar ones (10 in r²SCAN+rVV10 and 10 in the LDA) in the others, with PBEsol's between the rest. Optical permittivities and Born charges are by perturbation theory, which VASP doesn't have for meta-GGAs. So each permittivity that is labelled r²SCAN+rVV10 has that functional's structure and forces, but PBEsol's optical part and Born charges on that structure. For fields of 1 MV/cm, the atoms are relaxed at fixed strain under the field's forces on their zero-field Born charges, with the symmetry that the field leaves. Gaps are on a finer mesh through Γ. A hybrid's is for the r²SCAN+rVV10 structure, as PBEsol's gap there plus the hybrid's change from it on a coarse mesh. The dielectric-dependent hybrid is PBE0 with its share of exact exchange set to 1 over PBEsol's mean optical permittivity there. In r²SCAN+rVV10 the force on an atom of Ge has a numerical ripple as it crosses the real-space grid. That was measured by sliding the whole crystal rigidly, at one k-point, and taken off the force constants, though some of it remains in the structure and in the values in a field. ", "definitions": "Permittivities are relative and at fixed strain, for one domain with classical ions at 0 K, and have no part from moving walls, hopping defects or carriers. a, b and c are the conventional axes of the ideal rutile structure, as this cell deforms them. Where it shears them, values along a, b and c are along the three perpendicular directions that lie nearest to them. A mean is a third of the trace. A numerical range is for every force constant being 0.1 eV/Å² stiffer or softer, and a permittivity is given as over a value where a direction that carries a dipole is too flat to resolve. The permittivity between two fields is the change in electric displacement over the change in field, each applied to the relaxed cell. An axis's soft mode is the lowest transverse vibration that gives at least a tenth of the ions' permittivity along it, or else the one that gives most. Where several give about a tenth, a slight change in the forces can change which that is. A negative frequency is an imaginary one. A polar distortion is one that allows a polarisation which the ions on their ideal sites wouldn't, and may be only a dopant's off-centring. Shifts are from the nearest ideal sites, less the anions' mean shift. Their polarisation has no part from the electrons, and includes that of the atoms that move around a dopant or vacancy, which isn't ferroelectricity. Space groups hold within 0.012 Å, and coordinations are Hoppe's effective ones. A cell's framework is the bonds of the cations on Ti's sites, up to 1.3 times each one's mean length. The cell counts as its phase while it keeps most of the ideal framework's bonds, gains few others, and keeps roughly its shape, so it may be tilted, distorted, or rebuilt around a dopant.", "known_errors": ["Against measurements, where the first method is judged by marks that were set beforehand. In these checks alone, a cell with any polar distortion counts as having a 1/ε of 0, since none of the measured crystals is ferroelectric.", "1/ε of rutile, anatase, SnO₂ and GeO₂ at room temperature, in r²SCAN+rVV10, PBEsol and the LDA: 7 values are off by a mean 27%, 31% and 21%, or with signs −23%, −31% and −19% (mark 20%). That misses.", "1/ε of rutile, titanates and BaZrO₃ under 50 K, in r²SCAN+rVV10, PBEsol and the LDA: 6 values are off by a mean 32%, 49% and 31%, or with signs −27%, −49% and −2.7% (mark 20%). That misses.", "1/ε between undoped oxides or their axes, in r²SCAN+rVV10, PBEsol and the LDA: 20 changes are off by 23%, 24% and 26% of their mean size (mark 50%); the sign is right in 20, 20 and 20 of 20 (mark 80%). That passes. Scored again afterwards, with each polar cell's own permittivity: 20 changes are off by 24%, 26% and 26% of their mean size; the sign is right in 20, 19 and 20 of 20.", "SrTiO₃'s permittivity between ±1 MV/cm at room temperature, from a fit that is probably extrapolated, and which of two directions in rutile a field lowers more, in r²SCAN+rVV10, PBEsol and the LDA: 1 value is off by 39%, 54% and 17%, or with signs 39%, 54% and 17% (mark 30%); the sign is right in 1, 1 and 1 of 1 (mark 100%). That misses.", "Undoped oxides' soft modes at room temperature, in r²SCAN+rVV10, PBEsol and the LDA: 11 values are off by a mean 17%, 27% and 15%, or with signs −14%, −27% and −9% (mark 15%). That misses.", "Undoped oxides' lattice constants at room temperature, in r²SCAN+rVV10, PBEsol and the LDA: 12 values are off by a mean 0.2%, 0.3% and 1.2%, or with signs −0.2%, −0.3% and −1.2% (mark 0.5%). That passes.", "Undoped oxides' optical permittivity, which for the first method is PBEsol's on its structure, in r²SCAN+rVV10, PBEsol and the LDA: 7 values are off by a mean 15%, 16% and 15%, or with signs 15%, 16% and 15% (mark 10%). That misses.", "Undoped oxides' gaps, mostly optical ones, in HSE06, the dielectric-dependent hybrid, r²SCAN+rVV10, PBEsol and the LDA: 18 values are off by a mean 8%, 6%, 29%, 42% and 40%, or with signs −2.6%, 3.0%, −29%, −42% and −40% (mark 10%); 11 changes are off by 38%, 20%, 38%, 48% and 43% of their mean size (mark 50%); the sign is right in 10, 11, 10, 9 and 10 of 11 (mark 80%). That passes.", "No superlattice has a check against measurements.", "Undoped rutile TiO₂ is much too soft here. Its permittivity in r²SCAN+rVV10 is about 270 along a and 440 along c, against a measured 90 and 167 at room temperature, and 115 and 251 at 4 K (Samara and Peercy). So it probably turns polar too readily with strain or dopants. In PBEsol even the stress-free crystal distorts, by its vibration at (½, ½, ¼), which the real one doesn't.", "A ferroelectric cell's permittivity is that of one frozen domain. So a dopant or strain that makes it more polar can lower it here, and yet raise it at room temperature, by bringing the Curie point nearer. No such permittivity has a check against measurements.", "A finer k-mesh moved a soft mode's force constant by up to 0.1 eV/Å² in rutile, anatase and SrTiO₃, which is about 3% of a permittivity of 100, and 30% of one of 1,000. Equivalent axes can differ by as much. Four cases were repeated whole on finer meshes, which moved their gaps by under 1%.", "In the first 63 repeats in Quantum ESPRESSO, with other potentials, PBEsol's 1/ε differed by a median 3%. Soft crystals differed more: KTaO₃'s permittivity was about 330 here and 2,500 there, and BaO's 109 and 75.", "The learned potential slightly favours polar forms. Of the first 135 cells that were searched again from another seed, two ended lower, by 1 and 4 meV per formula unit. "], "static_permittivity_normal_to_the_layers": {"r²SCAN+rVV10": 35.4, "PBEsol": 37.6, "LDA": 34.7}, "static_permittivity_along_a_b_c": {"r²SCAN+rVV10": [36.1, 47.9, 36.9], "PBEsol": [34.9, 47.3, 37.5], "LDA": [35.3, 45.6, 36.0]}, "mean_static_permittivity": {"r²SCAN+rVV10": 40.3, "PBEsol": 39.9, "LDA": 39.0}, "principal_static_permittivities": {"r²SCAN+rVV10": [35.1, 37.8, 47.9], "PBEsol": [34.6, 37.8, 47.3], "LDA": [34.4, 36.8, 45.6]}, "optical_permittivity_along_a_b_c": {"PBEsol on the r²SCAN+rVV10 structure": [5.96, 6.13, 7.04], "PBEsol": [5.85, 6.04, 6.99], "LDA": [5.95, 6.11, 7.0]}, "normal to the layers": {"static_permittivity's_numerical_range": {"r²SCAN+rVV10": [35.2, 35.7], "PBEsol": [37.2, 37.9], "LDA": [34.5, 35.0]}, "permittivity_between_fields_of_±1_MV_per_cm": {"r²SCAN+rVV10": 35.2, "PBEsol": 37.5, "LDA": 34.8}, "polarisation_gained_in_each_field_uC_per_cm2": {"r²SCAN+rVV10": [3.03, 3.03], "PBEsol": [3.23, 3.23], "LDA": [2.99, 2.99]}, "energy_stored_in_each_field_J_per_cm3": {"r²SCAN+rVV10": [1.52, 1.52], "PBEsol": [1.61, 1.61], "LDA": [1.5, 1.5]}}, "soft_mode_along_a_b_c_per_cm": {"r²SCAN+rVV10": [257, 144, 208], "PBEsol": [247, 138, 195], "LDA": [255, 148, 207]}, "its_share_of_the_ions'_permittivity": {"r²SCAN+rVV10": [0.7, 0.11, 0.21], "PBEsol": [0.66, 0.1, 0.2], "LDA": [0.53, 0.11, 0.19]}, "the_cell's_lowest_and_highest_optical_vibration_per_cm": {"PBEsol": [115, 797]}, "gap_eV": {"r²SCAN+rVV10": 2.38, "PBEsol": 1.97, "LDA": 1.92, "HSE06": 3.65, "dielectric-dependent hybrid": 3.49}, "dielectric-dependent_hybrid's_share_of_exact_exchange": 0.157, "space_group": {"r²SCAN+rVV10": "P2_1/c", "PBEsol": "P2_1/c", "LDA": "P2_1/c"}, "a_b_c_A": {"r²SCAN+rVV10": [4.519, 4.516, 2.944], "PBEsol": [4.535, 4.526, 2.942], "LDA": [4.491, 4.484, 2.922]}, "angles_deg": {"r²SCAN+rVV10": [90.0, 89.9, 90.0], "PBEsol": [90.0, 89.9, 90.0], "LDA": [90.0, 89.8, 90.0]}, "volume_per_formula_unit_A3": {"r²SCAN+rVV10": 30.04, "PBEsol": 30.19, "LDA": 29.42}, "mean_polar_shift_of_Ti_along_a_b_c_A": {"r²SCAN+rVV10": [0.0, 0.0, 0.0], "PBEsol": [0.0, 0.0, 0.0], "LDA": [0.0, 0.0, 0.0]}, "what_explains_them_in_r²SCAN+rVV10": {"by_element": {"Ti": {"mean_bond_A": 1.943, "shortest_bond_A": 1.861, "coordination": 5.8, "largest_shift_A": 0.14, "mean_PBEsol_born_charge_along_a_b_c_e": [5.52, 5.81, 6.48]}, "Ge": {"mean_bond_A": 1.9, "shortest_bond_A": 1.87, "coordination": 6.0, "largest_shift_A": 0.0, "mean_PBEsol_born_charge_along_a_b_c_e": [4.54, 4.5, 5.6]}, "O": {"largest_shift_A": 0.06, "mean_PBEsol_born_charge_along_a_b_c_e": [-2.59, -2.69, -3.09]}}, "framework's_bonds": {"ideal": 72, "lost": 0, "new": 0}, "valence_edge": {"over_the_mean_potential_at_the_oxygen_cores_eV": 122.94, "elements'_shares": {"O": 0.99}}, "conduction_edge": {"over_the_mean_potential_at_the_oxygen_cores_eV": 125.32, "elements'_shares": {"Ti": 0.84, "O": 0.11, "Ge": 0.05}}}, "changes": {"from": "rutile TiO₂, stress-free", "1000 over the mean static permittivity": {"r²SCAN+rVV10": 21.7, "PBEsol": 23.0, "LDA": 21.6, "methods_agree_on_the_sign": "yes"}, "the gap, in eV": {"r²SCAN+rVV10": 0.17, "PBEsol": 0.1, "LDA": 0.08, "HSE06": 0.25, "dielectric-dependent hybrid": 0.49, "methods_agree_on_the_sign": "yes"}}, "r²SCAN+rVV10_structure": {"cell_A": [[0.0, 4.516, 0.0], [4.527, 0.0, 5.893], [9.03, 0.0, -5.876]], "fractional_positions": {"Ti": "0.4982 0.9938 0.2380; 0.0018 0.9938 0.9880; 0.5018 0.3395 0.0953; 0.4982 0.9938 0.7380; 0.0018 0.9938 0.4880; 0.5018 0.3395 0.5953; 0.9982 0.3395 0.3453; 0.9982 0.3395 0.8453", "Ge": "0.5000 0.6667 0.4167; 0.0000 0.6667 0.1667; 0.5000 0.6667 0.9167; 0.0000 0.6667 0.6667", "O": "0.1935 0.1038 0.3492; 0.3065 0.1038 0.0992; 0.6935 0.2295 0.2341; 0.1881 0.4419 0.1840; 0.7043 0.5700 0.0629; 0.2043 0.7633 0.0204; 0.1935 0.1038 0.8492; 0.3065 0.1038 0.5992; 0.6935 0.2295 0.7341; 0.8065 0.2295 0.4841; 0.1881 0.4419 0.6840; 0.3119 0.4419 0.4340; 0.7043 0.5700 0.5629; 0.7957 0.5700 0.3129; 0.2043 0.7633 0.5204; 0.2957 0.7633 0.2704; 0.6881 0.8914 0.3993; 0.8119 0.8914 0.1493; 0.8065 0.2295 0.9841; 0.3119 0.4419 0.9340; 0.7957 0.5700 0.8129; 0.2957 0.7633 0.7704; 0.6881 0.8914 0.8993; 0.8119 0.8914 0.6493"}}, "run_times": ["a search with the learned potential PET-MAD, 3 runs (24 to 36 atoms): 45 to 108 s each on 16 vCPUs (AMD EPYC).", "PBEsol relaxation in VASP, 2 runs (36 atoms): 542 to 655 s each on 32 vCPUs (AMD EPYC).", "PBEsol forces on displaced atoms in VASP, 4 runs (36 atoms): 1,352 to 2,339 s each on 32 vCPUs (AMD EPYC).", "r²SCAN+rVV10 relaxation in VASP, 2 runs (36 atoms): 1,084 to 2,287 s each on 32 vCPUs (AMD EPYC).", "PBEsol permittivity and Born charges by perturbation theory in VASP, 2 runs (36 atoms): 2,217 to 3,802 s each on 32 vCPUs (AMD EPYC).", "r²SCAN+rVV10 forces on displaced atoms in VASP, 3 runs (36 atoms): 1,030 to 1,361 s each on 32 vCPUs (Intel Xeon).", "r²SCAN+rVV10 forces on a crystal that slides across the grid in VASP, 4 runs (24 to 36 atoms): 154 to 1,115 s each on 16 vCPUs (AMD EPYC, Intel Xeon).", "r²SCAN+rVV10 relaxation under constant forces in VASP (36 atoms): 1,660 s on 32 vCPUs (AMD EPYC).", "r²SCAN+rVV10 levels on a fine mesh in VASP (36 atoms): 442 s on 32 vCPUs (Intel Xeon).", "PBEsol relaxation under constant forces in VASP (36 atoms): 528 s on 32 vCPUs (AMD EPYC).", "PBEsol levels on a fine mesh in VASP, 2 runs (36 atoms): 311 to 380 s each on 32 vCPUs (AMD EPYC).", "LDA relaxation in VASP (36 atoms): 1,020 s on 32 vCPUs (AMD EPYC).", "LDA forces on displaced atoms in VASP (36 atoms): 1,740 s on 32 vCPUs (AMD EPYC).", "LDA permittivity and Born charges by perturbation theory in VASP (36 atoms): 2,655 s on 32 vCPUs (AMD EPYC).", "LDA relaxation under constant forces in VASP (36 atoms): 316 s on 32 vCPUs (Intel Xeon).", "LDA levels on a fine mesh in VASP (36 atoms): 166 s on 32 vCPUs (Intel Xeon).", "HSE06 single point in VASP, 3 runs (24 to 36 atoms): 557 to 764 s each on 32 vCPUs (AMD EPYC, Intel Xeon).", "dielectric-dependent hybrid single point in VASP (36 atoms): 717 s on 32 vCPUs (Intel Xeon).", "PBEsol relaxation in VASP, 6 runs (24 atoms): 185 to 577 s each on 16 vCPUs (AMD EPYC, Intel Xeon).", "PBEsol forces on displaced atoms in VASP, 9 runs (24 atoms): 512 to 931 s each on 16 vCPUs (AMD EPYC, Intel Xeon).", "r²SCAN+rVV10 relaxation in VASP, 4 runs (24 atoms): 936 to 1,492 s each on 16 vCPUs (AMD EPYC, Intel Xeon).", "PBEsol permittivity and Born charges by perturbation theory in VASP, 2 runs (24 atoms): 937 to 1,226 s each on 16 vCPUs (AMD EPYC).", "r²SCAN+rVV10 forces on displaced atoms in VASP, 4 runs (24 atoms): 676 to 924 s each on 16 vCPUs (AMD EPYC, Intel Xeon).", "LDA relaxation in VASP, 2 runs (24 atoms): 311 to 877 s each on 16 vCPUs (AMD EPYC).", "LDA forces on displaced atoms in VASP, 2 runs (24 atoms): 286 to 407 s each on 16 vCPUs (AMD EPYC, Intel Xeon).", "PBEsol levels on a fine mesh in VASP, 2 runs (24 atoms): 126 to 295 s each on 16 vCPUs (AMD EPYC, Intel Xeon)."]}